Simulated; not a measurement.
{"formula": "Ba2TiSnO6", "space_group": "Fm-3m", "property": "point defect", "of": {"defect": "Sb on Sn's site"}, "method": {"name": "HSE06 supercell at one k-point, with the atoms held where r²SCAN left them after a search in PBEsol, and corrected for its size", "program": "VASP 6.6.1, with our DFT code for the band gap and the permittivities, and pydefect 0.10.1 for the correction"}, "notes": ["Charges from +1 to −1 were calculated, in a supercell of 60 atoms whose images lie 9.9 Å apart. There, at one mean-value k-point, away from Γ, VASP relaxed nine defect structures with PBEsol, and then, with r²SCAN, the best at each charge that the defect held. A relaxation stops, often at its first step in the second functional, once it is predicted to gain under 4 meV more in the first or 8 meV in the second, and that gain is counted. One that runs out of steps may have up to 50 meV left. The size correction (after Kumagai and Oba) uses a static permittivity of 30.", "VASP then ran HSE06 on four of the defect's structures and on the perfect cell, with the atoms held. Those are the states that were stable in r²SCAN or might become so, and the hybrid hasn't tested any other charge. The valence-band top is the perfect cell's highest level, moved by r²SCAN's step from its k-point to the true top, and the gap of 4.5 eV is HSE06's by our DFT code. These values leave out spin–orbit coupling, which hardly changes the ground state's gap.", "Only the nearest neighbours are listed, so longer bonds may be left out.", "In such a compound of Ti, HSE06's gap may be too wide as well as too narrow, and the levels' depths err with it.", "The remaining notes are on the crystal's structure and ground state.", "In a wide-gap oxide of Ti, V, Nb, Ta, Mo or W, the gap in r²SCAN is typically 0 to 15% below the measured edge of absorption, by our tests."], "caution": "Some of these results are doubtful; see the notes after them.", "structure": {"cell": {"a": 8.124}, "sites": [["Ba", "8c", 0.25, 0.25, 0.25], ["Ti", "4a", 0, 0, 0], ["Sn", "4b", 0.5, 0.5, 0.5], ["O", "24e", 0.2441, 0, 0]], "relaxed_in": "r²SCAN", "starting_structure": "a calculated one from the Alexandria database"}, "values": {"host_band_gap_eV": 4.48, "stable_charges": null, "transition_levels": [{"charges": "+1/-1", "above_valence_band_eV": null, "below_conduction_band_eV": null}]}, "ground_state": {"method": "r²SCAN", "program": "our DFT code", "energy_above_hull_meV_per_atom": 0, "magnetic_order": "none"}, "notes_on_the_results": {"notes": ["The study in r²SCAN has these doubts. At a charge of −1, but for the move of the conduction-band bottom to HSE06's, electrons are bound hardly more deeply than in the perfect crystal, if at all, and may lie on the host. So that charge isn't counted. The charge 0 misses being stable by 0.12 eV. But its electron is taken to move with the conduction-band bottom from r²SCAN to HSE06, which adds 0.34 eV, while those at −1 aren't, in much the same structure. So it may be stable, and its energy and levels aren't settled. Whether a charge more negative than 0 is stable isn't known, since that turns on an energy that this method can't give. The hybrid ran only on its structures, so a level beside a charge of −1 isn't settled here either.", "As the Fermi level rises through the gap, the defect's charge seems to go from +1 to −1. (+1/−1) isn't settled, and came out 3.61 eV above the valence-band top and 0.88 eV below the conduction-band bottom. It takes more than one electron at once (negative U), and there the charge 0 lies 0.20 eV higher.", "Counting from the valence-band top, the study from r²SCAN's energies, in the same gap, has (+1/−1) at 3.67 eV. Not all of that study's levels are settled.", "At a charge of +1, it has 6 O at 2.00 Å, where Sn had 6 O at 2.08 Å. At a charge of −1, it has 6 O at 2.20 Å, where Sn had 6 O at 2.08 Å."], "on_the_method": {"known_error": "Twenty donors' levels were 0.13 eV from measured ones on average, but the eight deeper than 0.1 eV were 0.3 off and the worst 1.2."}}, "run_times": {"this_property": ["Our DFT code, HSE06 single point (10 atoms, 4×4×4 k-mesh): 8 s on 16 vCPUs (AMD EPYC).", "Our DFT code, r²SCAN single point with band energies (10 atoms, 5×5×5 k-mesh, bands at 4 k-points): 8 s on 4 vCPUs (Intel Xeon).", "Our DFT code, r²SCAN DFPT Γ-point phonons, permittivity and Born charges with their ground state (10 atoms, 4×4×4 k-mesh, further k-points of its own for the field's response): 24 s on 4 vCPUs (AMD EPYC).", "pydefect, finite-size charge corrections, 14 runs: 1 to 3 s each on 4 vCPUs (AMD EPYC), summing to 21 s.", "Its runs, timed or not, include those on the perfect crystal, and the semilocal search for the defect's structures."]}}